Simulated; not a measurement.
{"formula": "Sc5Ir4Si10", "space_group": "P4/mbm", "property": "plasma frequency and Fermi velocity", "method": {"name": "r²SCAN", "program": "The DFT code and BoltzTraP2 26.3.1", "known_error": "In our tests on 28 metals, its plasma frequencies missed the measured ones by 13% in the median and were mostly too high, most of all in the magnets Fe and FeSn, at 1.7 and 2.6 times the measured."}, "notes": ["BoltzTraP2 interpolated the bands from 255 irreducible k-points. The sums over the Fermi surface are at 300 K, without spin–orbit coupling. The plasma frequency is Drude's, unscreened. All electrons are taken to have one mean free path λ, which isn't calculated. Correlations that make electrons heavier are left out."], "structure": {"cell": {"a": 12.344, "c": 4.082}, "sites": [["Sc", "2a", 0, 0, 0], ["Sc", "4h", 0.1165, 0.6165, 0.5], ["Sc", "4h", 0.3266, 0.8266, 0.5], ["Ir", "8i", 0.0194, 0.2462, 0], ["Si", "4g", 0.4339, 0.9339, 0], ["Si", "8i", 0.1656, 0.7996, 0], ["Si", "8j", 0.0062, 0.1517, 0.5]], "relaxed_in": "r²SCAN", "starting_structure": "a calculated one from the Materials Project"}, "values": {"plasma_frequency_eV": 2.83, "rms_fermi_velocity_1e5_m_per_s": 3.72, "resistivity_times_mean_free_path_1e-16_ohm_m2": 24.2, "lowest_plasma_frequency_eV": 1.93, "highest_plasma_frequency_eV": 4.08, "resistivity_times_mean_free_path_along_best_axis_1e-16_ohm_m2": 12.6, "resistivity_times_mean_free_path_along_worst_axis_1e-16_ohm_m2": 45.2}, "ground_state": {"method": "r²SCAN", "program": "dft", "energy_above_hull_meV_per_atom": 0, "magnetic_order": "none"}, "notes_on_the_results": {"notes": ["The plasma frequency is 1.93 eV in the ab plane and 4.08 along c, with a root mean square of 2.83. On their own k-mesh, these sums have 0.36 states per eV and atom at the Fermi level.", "The resistivity times λ is 45.2 × 10⁻¹⁶ Ω m² in the ab plane and 12.6 along c, with a harmonic mean of 24.2."]}, "run_times": {"this_property": ["r²SCAN single point with band energies, 7 runs (38 atoms, 80 k-points): from 27 s (bands at 24 k-points) to 2.8 min (bands at 320 k-points) on 16 vCPUs (AMD EPYC), summing to 10 min.", "BoltzTraP2, band interpolation and Boltzmann transport, 4 runs (38 atoms, 15 bands): from 3 s (51 irreducible k-points) to 4 s (255 irreducible k-points) on 4 vCPUs (Intel Xeon), summing to 15 s.", "Together these used 2.7 vCPU-hours."]}}